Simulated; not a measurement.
{"formula": "La2MgIr4Si3", "space_group": "P-4m2", "property": "relaxed structure and formation energy", "method": {"name": "r²SCAN", "program": "our DFT code", "known_error": "On alloys and other crystals with few anions or none in our tests, it missed measured formation enthalpies by 0.05 eV per atom and volumes by 1.5% on average. Its competing phases and elements may have used any of our builds. Put on one zero, their energies agreed within 0.13 meV per atom in nine of ten, but about one magnetic run in fifty ended in another state."}, "notes": ["A learned potential took the relaxation's first steps, and DFT finished it. No distortion of lower symmetry was looked for, except any that an order of spins or orbitals brings, so the crystal may be unstable against one.", "The values with spin–orbit coupling rest on a further run, with no atom moved. All the others leave it out. In our tests on six compounds, our DFT code and VASP differed by 0.01 eV per atom on average in the coupling's effect on the formation energy.", "The hull is built from a list of measured and predicted phases of these elements, in the same method. Most of those were relaxed by a learned potential and then loosely by DFT, which in a few left the potential's cell as it was.", "In our tests the cohesive energies of 22 transition metals missed by 0.4 eV per atom on average, and a compound carries its elements' errors in proportion.", "The states at the Fermi level are averaged over about 0.1 eV.", "A label such as Ir1 counts that element's sites, in the structure's order.", "The formation energy is relative to double hcp La, hcp Mg, fcc Ir and diamond Si.", "Our list of phases has no other structure of this formula, so none was compared."], "structure": {"cell": {"a": 4.171, "c": 10.378}, "sites": [["La", "2g", 0, 0.5, 0.2499], ["Mg", "1a", 0, 0, 0], ["Ir", "1c", 0.5, 0.5, 0.5], ["Ir", "1d", 0, 0, 0.5], ["Ir", "2g", 0, 0.5, 0.8556], ["Si", "1b", 0.5, 0.5, 0], ["Si", "2g", 0, 0.5, 0.6214]], "relaxed_in": "r²SCAN", "before_relaxation": {"source": "a calculated one from the Alexandria database", "space_group": "P-4m2", "cell": {"a": 4.184, "c": 10.447}, "sites": [["La", "2g", 0, 0.5, 0.2505], ["Mg", "1a", 0, 0, 0], ["Ir", "1c", 0.5, 0.5, 0.5], ["Ir", "1d", 0, 0, 0.5], ["Ir", "2g", 0, 0.5, 0.8559], ["Si", "1b", 0.5, 0.5, 0], ["Si", "2g", 0, 0.5, 0.6222]]}}, "values": {"formation_energy_eV_per_atom": -0.995, "energy_above_hull_meV_per_atom": 35, "cohesive_energy_eV_per_atom": 6.2, "band_gap_eV": 0.0, "states_at_fermi_level_per_eV_per_atom": 0.65, "unenhanced_sommerfeld_coefficient_mJ_per_K2_per_mol_of_atoms": 1.54, "density_g_per_cm3": 10.63, "volume_Å3_per_atom": 18.05, "magnetic_order": "none", "formation_energy_with_spin_orbit_eV_per_atom": -0.981, "band_gap_with_spin_orbit_eV": 0.0, "states_at_fermi_level_with_spin_orbit_per_eV_per_atom": 0.61, "dimensions_of_bonding": 3, "is_polar": false, "nearest_neighbours_Å": {"Ir–Si": 2.43, "Mg–Ir": 2.57, "La–Ir": 3.15}, "neighbours": {"La": "8 Ir (4 at 3.15 and 4 at 3.33 Å), 6 Si (4 at 3.24 and 2 at 3.33 Å) and 2 Mg at 3.33 Å [1 more Si at 3.86 Å]", "Mg": "4 Ir at 2.57 Å, 4 Si at 2.95 Å and 4 La at 3.33 Å [distorted cuboctahedron]", "Ir1 and Ir2": "4 Si at 2.44 Å, 4 Ir at 2.95 Å and 4 La at 3.33 Å", "Ir3": "3 Si (1 at 2.43 and 2 at 2.57 Å), 2 Mg at 2.57 Å and 4 La at 3.15 Å", "Si1": "4 Ir at 2.57 Å, 4 Mg at 2.95 Å and 4 La at 3.33 Å [distorted cuboctahedron]", "Si2": "5 Ir (1 at 2.43 and 4 at 2.44 Å) and 4 La at 3.24 Å [1 more La at 3.86 Å]"}, "shortest_distances_of_other_pairs_Å": {"Si–Si": 3.88}, "lowest_mixture_of_other_formulas": [{"formula": "LaIr2Si2", "space_group": "I4/mmm", "share_of_atoms": 0.5, "formation_energy_eV_per_atom": -1.125, "structure_is_from": "the Materials Project"}, {"formula": "LaMgIr2Si", "space_group": "P4/nmm", "share_of_atoms": 0.5, "formation_energy_eV_per_atom": -0.935, "structure_is_from": "our own calculations"}], "energy_above_that_mixture_meV_per_atom": 35}, "notes_on_the_results": {"notes": ["No lower state came from starting with parallel or opposed spins."]}, "run_times": {"relaxation_and_ground_state": ["The learned potential PET-MAD, first guess at the structure, which DFT may not use (10 atoms): 11 s on 4 vCPUs (AMD EPYC).", "Our DFT code, r²SCAN single point, 8 runs (10 atoms): from 13 s (196 k-points, light settings) to 30 s (196 k-points, spin-polarised, light settings) on 4 vCPUs (AMD EPYC), summing to 2.9 min.", "Our DFT code, r²SCAN single point, 4 runs (20 atoms, spin-polarised, light settings): from 16 s (98 k-points) to 26 s (108 k-points) on 16 vCPUs (AMD EPYC), summing to 81 s.", "Our DFT code, r²SCAN relaxation (10 atoms, 200 k-points, 5 steps): 28 s on 4 vCPUs (AMD EPYC).", "Our DFT code, r²SCAN single point with band energies (10 atoms, 256 k-points, bands at 126 k-points): 12 s on 16 vCPUs (AMD EPYC).", "Our DFT code, r²SCAN single point with density of states (10 atoms, 147 k-points, 1,176-point k-mesh for the density of states): 25 s on 4 vCPUs (AMD EPYC).", "Our DFT code, r²SCAN+SOC single point with density of states (10 atoms, 147 k-points, 1,176-point k-mesh for the density of states): 27 s on 16 vCPUs (AMD EPYC).", "Together these used 48 vCPU-minutes."]}}